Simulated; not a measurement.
{"material": "amorphous Hf₁O₁.₇₁N₀.₁₉ on monolayer MoSe₂", "family": "amorphous insulators on monolayer channels", "design": {"channel": "MoSe2", "host": "Hf", "guest": null, "share": 0.3, "nitrogen": 0.1}, "what": "band alignment of amorphous Hf₁O₁.₇₁N₀.₁₉ and monolayer MoSe₂, as the mean of 16 stacks", "method": "A stack is periodic, with one perfect trigonal prismatic sheet of 12 formula units between the two faces of a film of the insulator. The film was melted and quenched alone by the learned potential PET-MAD, with every mass set to 25 u, and four hydrogens on each face, which extra anions balance (two H₂O in an oxide). Restraints kept it within 21 Å, the anions apart, and each hydrogen on an anion near its face. That potential, with D3's dispersion, laid the sheet on the film and set the stack's height. Then r²SCAN+rVV10 relaxed its atoms for up to about eight steps at Γ, and r²SCAN at one other k-point lined up the sheet and the film's middle by the potentials at their atoms. The insulator's edges are medians over 6 cells of the glass alone, which PET-MAD quenched and r²SCAN relaxed. They are from PBE0 with 1/ε∞ of exact exchange, in one snapshot of PET-MAD's zero-point and 300 K vibrations. The sheet is cut from the 2H crystal, as r²SCAN+rVV10 relaxes that. Its edges are the free sheet's in HSE06, each moved as spin–orbit coupling moves r²SCAN's. The code is our DFT code, but for the crystal, the spin–orbit shifts and the glass's ε∞, which are VASP's. The optical permittivity is from r²SCAN in VASP.", "check_against_measurements": {"summary": "This method failed its check, against 20 barriers for holes by photoemission on MoS₂ and WS₂ of one or more layers. A change of insulator was 1.31 eV off (root mean square), where 0.5 was allowed and predicting no change gives 1.28. The values were 1.0 eV off, and the worst, one each of TiO₂ and ZnO, 2.5 eV. Three changes of channel on silica were 0.95 eV off, against 0.57. Six conduction edges by internal photoemission were from 0.4 eV too low to 1.4 eV too high. These figures are from before hydrogen was tethered to the anions in the melt. The channel's gap, which the barrier for electrons subtracts, is unchecked, as are the density, the permittivity and the bonds.", "properties": {}}, "caveats": ["The barriers rest on the dipoles of the film's faces, which the potential and the assumed amount of hydrogen set, and the standard errors leave that out. The potential feels no long-range field, and nothing keeps a film unpolarised. So a stack's barriers are for the film's middle, between faces whose own can differ by 2 eV. An insulator that is grown on a sheet may meet it quite differently, and its screening of the sheet's gap isn't included.", "A stack has a gap if r²SCAN gives it over 0.3 eV at its one k-point. The others are averaged in, and the mean is unsound if they are the majority.", "By our own rule, a cell is partly crystallised if its cations' strongest Bragg peak is over half a perfect crystal's. Glassy ones have 0.15 to 0.4 of it, and some lie between.", "The hybrid's gaps of these glasses can miss those of real films by about 2 eV either way. Silica's is 9.9 eV against a measured 8.9 (Afanas'ev and Stesmans, 2000).", "The quick quench leaves defects in some films, such as molecules of water, or silicon with under four anions."], "percent_of_stacks_with_a_gap": 100.0, "channel_gap_ev": 1.799, "values": {"electron_barrier_ev": 1.956, "hole_barrier_ev": 1.54, "insulator_gap_ev": 5.295, "density_g_cm3": 9.211, "optical_permittivity": 4.431}, "standard_errors_of_sampling": {"electron_barrier_ev": 0.107, "hole_barrier_ev": 0.082, "insulator_gap_ev": 0.096, "density_g_cm3": 0.117, "optical_permittivity": 0.054}, "standard_deviation_between_stacks_ev": 0.308, "with_the_glass_edges_from": {"r2scan": {"electron_barrier_ev": 1.433, "hole_barrier_ev": 0.792}, "hse06": {"electron_barrier_ev": 1.814, "hole_barrier_ev": 1.35}, "dielectric_dependent_pbe0_at_rest": {"electron_barrier_ev": 2.101, "hole_barrier_ev": 1.614}}, "partly_crystallised_but_counted_with_the_rest": {"stacks": "0 of 16", "cells_of_the_glass": "0 of 6"}, "estimate_for_four_sheets": {"how": "No such stack was calculated. Four free sheets' edges are placed by the potentials at their outermost sheet's atoms, in the monolayer's line-up. They are from a 6×6 k-mesh, which can widen the gap by about 0.1 eV.", "electron_barrier_ev": 1.995, "hole_barrier_ev": 1.761, "channel_gap_ev": 1.539}, "definitions": "The barrier for holes is the channel's valence edge less the insulator's, and that for electrons is the insulator's conduction edge less the channel's. By our own rule, the glass's valence edge passes over one filled level for every 20 anions, which in oxides usually puts it 0.2 to 0.7 eV under the highest, and with nitrogen can put it further. Its conduction edge passes over up to as many empty levels that are spread over fewer than ten atoms.", "run_times": ["r²SCAN and HSE06 on the channel in our DFT code, 2 runs (3 to 12 atoms): 10 to 58 s each on 16 vCPUs (AMD EPYC).", "melt, quench and vibrations of the glass with PET-MAD, 6 runs (99 atoms): 1,754 to 2,446 s each on 4 vCPUs (AMD EPYC).", "r²SCAN relaxation of the glass in our DFT code, 6 runs (99 atoms): 129 to 827 s each on 16 vCPUs (AMD EPYC, Intel Xeon).", "levels of the glass in our DFT code, once with HSE06 and twice with dielectric-dependent PBE0, 6 runs (99 atoms): 423 to 873 s each on 16 vCPUs (AMD EPYC, Intel Xeon).", "melt and quench of the film with PET-MAD, 16 runs (131 atoms): 1,026 to 1,591 s each on 4 vCPUs (AMD EPYC, Intel Xeon).", "relaxation of the sheet on the film with PET-MAD and D3, 16 runs (167 atoms): 233 to 711 s each on 4 vCPUs (AMD EPYC, Intel Xeon).", "r²SCAN+rVV10 relaxation of the stack in our DFT code, 16 runs (167 atoms): 104 to 283 s each on 16 vCPUs (AMD EPYC, Intel Xeon)."]}